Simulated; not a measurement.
{"formula": "BaPdGe", "space_group": "P2_13", "property": "vacancy", "of": {"defect": "Ge vacancy", "charge": 0}, "method": {"name": "r²SCAN supercell, relaxed in a fixed cell", "program": "dft", "known_error": "In 25 pure metals the vacancy's energy was 0.3 eV from the measured one on average and up to 1.1 eV off; no alloy or metallic compound was checked, and of magnetic compounds only two oxides, whose O vacancies were 0.3 and 0.9 eV too high."}, "notes": ["It is in a supercell of 48 atoms that repeats every 11.8 Å.", "In the compound the chemical potential of Ge is at most its element's, and wherever it is lower, the vacancy costs less by as much."], "caution": "The crystal's structure or ground state is in some doubt; see the notes after the results.", "values": {"formation_energy_with_its_atom_put_in_its_element_eV": 2.77, "the_same_with_no_atom_moved_eV": 2.85, "element_as": "Ge (space group Fd-3m)", "change_of_net_moment_muB": 0.0}, "structure": {"cell": {"a": 6.806}, "sites": [["Ba", "4a", 0.1126, 0.1126, 0.1126], ["Pd", "4a", 0.8424, 0.8424, 0.8424], ["Ge", "4a", 0.409, 0.409, 0.409]], "relaxed_in": "r²SCAN", "starting_structure": "a calculated one, made by putting other elements into a structure from the Materials Project or the Crystallography Open Database and relaxing it with the learned potential PET-OMat"}, "ground_state": {"method": "r²SCAN", "program": "dft", "energy_above_hull_meV_per_atom": 0, "magnetic_order": "none"}, "notes_on_the_results": {"notes": ["Relaxing moves the nearest atoms: 3 Pd by 0.12 Å outwards.", "A learned potential (PET-OMat) gave DFT its first guess. It also pushed the atoms around this vacancy to look for other minima, and the lowest that it reached in that way led DFT to the same energy as another starting structure.", "The remaining notes are on the crystal's structure and ground state.", "Learned potentials relaxed some other structures of this formula and put them higher, and DFT didn't calculate them, so one may still be lower."]}, "run_times": {"this_property": ["The learned potential PET-OMat, relaxations of a supercell with a vacancy (47 atoms, 1 defect position): 35 s on 16 vCPUs (AMD EPYC).", "r²SCAN relaxation in a fixed cell, 3 runs (3×3×3 k-mesh): from 43 s (48 atoms, 4 steps) to 93 s (47 atoms, 6 steps) on 16 vCPUs (Intel Xeon), summing to 3.5 min.", "r²SCAN single point, 6 runs (47 atoms): from 49 s (3×3×3 k-mesh, spin-polarised) to 86 s (5×5×5 k-mesh) on 16 vCPUs, summing to 6.0 min.", "r²SCAN single point, 2 runs (12 atoms): 15 s (108 k-points) and 30 s (500 k-points) on 4 vCPUs (Intel Xeon).", "Together these used 2.8 vCPU-hours.", "Its runs, timed or not, include those on the perfect crystal, but not any shared ones behind its element's energy."]}}